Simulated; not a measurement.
{"formula": "PdCu2Au", "space_group": "Pmmn", "property": "optical response and colour of a metal", "method": {"name": "r²SCAN", "program": "dft", "known_error": "In our tests on 21 metals, its reflectance near 633 nm missed the measured one by 4 percentage points in the median, but by 19 to 28 in copper, TiN and AuAl₂, and in an earlier test by 38 in VN."}, "notes": ["The spectrum is that of independent particles, without local fields or spin–orbit coupling. The free electrons' damping isn't calculated, but taken as 0.1 eV. The transitions between bands are smeared by 0.1 eV, and their lifetimes, which would smooth peaks and dips, are left out.", "A reflectance is a flat surface's at normal incidence, and the colour is that of its mirror reflection in daylight. They and ε are means over polarisations. The film is free-standing and has that mean ε, and the sunlight is AM1.5G. The sphere is far smaller than the wavelength, and a value for a range is a mean over photon energy.", "r²SCAN puts the filled d bands of Cu and Au too high, so any transitions from them begin too low, in a true metal by some tenths of an eV.", "The lowest plasmon is taken as the first energy at which ε₁ rises through zero with an ε₂ under 2, or under 5 if that zero is sharp."], "caution": "The crystal's structure or ground state is in some doubt; see the notes after the results.", "values": {"unscreened_plasma_energy_of_free_electrons_eV": 6.79, "least_unscreened_plasma_energy_over_polarisations_eV": 6.29, "polarisation_of_plasmon_and_onset": "along a", "lowest_plasmon_eV": null, "interband_onset_eV": null, "reflectance_percent": {"450 nm": 54, "550 nm": 61, "633 nm": 64, "650 nm": 65}, "permittivity_at_633_nm": {"ε1": -9.5, "ε2": 15}, "interband_ε2": {"0.5 eV": 26, "0.75 eV": 12, "1 eV": 18, "1.25 eV": 21, "1.5 eV": 20, "2 eV": 14, "3 eV": 8.9, "5 eV": 5.1}, "plasmonic_quality_−ε1/ε2_at_633_nm": 0.62, "colour_CIELAB": {"L*": 83, "a*": 0, "b*": 6, "C*": 6}, "sunlight_absorbed_by_an_opaque_piece_percent": 31, "daylight_through_a_10_nm_film_percent": 30, "width_of_hyperbolic_range_eV": 0.0, "absorption_of_a_small_sphere_in_water_um2_per_um3": {"400 to 700 nm": 22, "700 to 1350 nm": 4.8}, "mean_interband_ε2_from_800_to_2500_nm": 18}, "structure": {"origin_choice": 2, "cell": {"a": 4.383, "b": 5.729, "c": 4.405}, "sites": [["Pd", "2a", 0.25, 0.25, 0.2206], ["Cu", "4e", 0.25, 0, 0.7165], ["Au", "2b", 0.25, 0.75, 0.22]], "relaxed_in": "r²SCAN", "starting_structure": "a calculated one from the Open Quantum Materials Database"}, "ground_state": {"method": "r²SCAN", "program": "dft", "energy_above_hull_meV_per_atom": 13, "magnetic_order": "none"}, "notes_on_the_results": {"notes": ["The free electrons' plasma energy is 6.79 eV (7.0 along a, 6.3 along b and 7.0 along c). The plasmon is given for light polarised along a, where the crystal conducts best. That polarisation's ε₁ first rises through zero at 6.81 eV, but with an ε₂ of 3.2 that is too damped to count as a plasmon. With such a loss a zero counts only if its width is under a fifth of its energy, and this one's width is 4.99 eV. That polarisation has no plasmon up to 24 eV.", "Up to 8 eV, the mean ε₂ of the transitions between bands has a local peak of 22 at 1.3 eV. For light polarised along a, the ε₂ of the transitions between bands is already over 1 at 0.3 eV, the lowest energy that is looked at, so no onset is given.", "At 633 nm, depending on the polarisation, it reflects 62% along a, 68% along b and 63% along c, a contrast of 5 points by the unrounded values.", "The absorption of a small sphere of it in water has no strong, clear peak between 0.5 and 5 eV, but rises to 86 μm² per μm³ by 5 eV. The sphere's plasmon needs ε₁ near −3.5 and a small ε₂.", "From 6.71 eV to 6.84 eV, ε₁ is negative for one polarisation and positive for another. But to count as hyperbolic it has to be larger in size than ε₂ in both, and no such range is 0.05 eV wide. Within that stretch it comes nearest at 6.77 eV, where ε is −0.05 + 3.3i along a, 0.08 + 3.1i along b and −0.10 + 3.3i along c.", "The remaining notes are on the crystal's structure and ground state.", "The crystal lies 13 meV per atom above another structure of this formula, one from OQMD in space group I4/mmm."]}, "run_times": {"this_property": ["r²SCAN single point with independent-particle optics (8 atoms, 500 k-points, 123 bands, k·p interpolation between the k-points): 3.2 min on 4 vCPUs (Intel Xeon)."]}}